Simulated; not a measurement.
{"formula": "Y3CSb", "space_group": "P4/mbm", "property": "relaxed structure and formation energy", "method": {"name": "r²SCAN", "program": "dft", "known_error": "On compounds other than oxides and halides in our tests, it missed measured formation enthalpies by 0.06 eV per atom and volumes by 1.6% on average. Its competing phases and elements may have used any of our builds. Put on one zero, their energies agreed within 0.13 meV per atom in nine of ten, but about one magnetic run in fifty ended in another state."}, "notes": ["A learned potential took the relaxation's first steps, and DFT finished it. No distortion of lower symmetry was looked for, except any that an order of spins or orbitals brings, so the crystal may be unstable against one.", "The values with spin–orbit coupling rest on a further run, with no atom moved. All the others leave it out.", "The hull is built from a list of measured and predicted phases of these elements, in the same method. Most of those were relaxed by a learned potential and then loosely by DFT, which in a few left the potential's cell as it was.", "In our tests the cohesive energies of 22 transition metals missed by 0.4 eV per atom on average, and a compound carries its elements' errors in proportion.", "The states at the Fermi level are averaged over about 0.1 eV.", "A label such as Y1 counts that element's sites, in the structure's order.", "The formation energy is relative to hcp Y (ferromagnetic in r²SCAN, unlike the real metal; the moments lower that metal by about 40 meV per Y atom), graphite and rhombohedral Sb."], "values": {"formation_energy_eV_per_atom": -0.788, "energy_above_hull_meV_per_atom": 46, "cohesive_energy_eV_per_atom": 5.29, "band_gap_eV": 0.0, "states_at_fermi_level_per_eV_per_atom": 0.72, "unenhanced_sommerfeld_coefficient_mJ_per_K2_per_mol_of_atoms": 1.71, "density_g_per_cm3": 5.75, "volume_Å3_per_atom": 23.15, "magnetic_order": "none", "formation_energy_with_spin_orbit_eV_per_atom": -0.788, "band_gap_with_spin_orbit_eV": 0.0, "states_at_fermi_level_with_spin_orbit_per_eV_per_atom": 0.72, "dimensions_of_bonding": 3, "is_polar": false, "nearest_neighbours_Å": {"Y–C": 2.45, "Y–Sb": 3.21}, "neighbours": {"Y1": "2 C at 2.46 Å (180° apart), 4 Sb at 3.43 Å and 8 Y at 3.47 Å", "Y2": "2 C at 2.45 Å (163° apart), 4 Sb (2 at 3.21 and 2 at 3.72 Å) and 8 Y (4 at 3.46 and 4 at 3.47 Å)", "C": "6 Y (4 at 2.45 and 2 at 2.46 Å) [CY₆ octahedron]", "Sb": "12 Y (4 at 3.21, 4 at 3.43 and 4 at 3.72 Å)"}, "lowest_mixture_of_other_formulas": [{"formula": "Y2C", "space_group": "R-3m", "share_of_atoms": 0.6, "formation_energy_eV_per_atom": -0.418, "structure_is_from": "the Materials Project"}, {"formula": "YSb", "space_group": "Fm-3m", "share_of_atoms": 0.4, "formation_energy_eV_per_atom": -1.399, "structure_is_from": "the Materials Project"}], "energy_above_that_mixture_meV_per_atom": 23}, "structure": {"cell": {"a": 6.855, "c": 4.926}, "sites": [["Y", "2a", 0, 0, 0], ["Y", "4h", 0.213, 0.713, 0.5], ["C", "2b", 0, 0, 0.5], ["Sb", "2d", 0, 0.5, 0]], "relaxed_in": "r²SCAN", "before_relaxation": {"source": "a calculated one from the Alexandria database", "space_group": "P4/mbm", "cell": {"a": 6.881, "c": 4.927}, "sites": [["Y", "2a", 0, 0, 0], ["Y", "4h", 0.217, 0.717, 0.5], ["C", "2b", 0, 0, 0.5], ["Sb", "2d", 0, 0.5, 0]]}}, "notes_on_the_results": {"notes": ["The crystal lies 46 meV per atom above another structure of this formula, one from OQMD in space group Cmcm. That structure has a formation energy of −0.834 eV per atom and 23.7 Å³ per atom, and is listed with 10 atoms in its primitive cell. On its own mesh of k-points, that structure's gap is zero in r²SCAN (a full calculation may find another magnetic order, and a gap that differs by about 1 eV).", "No lower state came from starting with parallel or opposed spins. The first, coarse run had moments, which died in the relaxation."]}, "run_times": {"relaxation_and_ground_state": ["The learned potential PET-MAD, first guess at the structure, which DFT may not use (10 atoms): 10 s on 4 vCPUs (AMD EPYC).", "r²SCAN single point, 9 runs (10 atoms): from 7 s (175 k-points, light settings) to 25 s (175 k-points, spin-polarised, light settings) on 4 vCPUs (AMD EPYC), summing to 2.3 min.", "r²SCAN single point, 3 runs (20 atoms, 72 k-points, spin-polarised, light settings): 13 to 21 s each on 16 vCPUs (AMD EPYC), summing to 48 s.", "r²SCAN relaxation, 2 runs (10 atoms, 160 k-points, spin-polarised, 5 steps): 17 to 18 s each on 16 vCPUs (AMD EPYC).", "r²SCAN single point with band energies (10 atoms, 180 k-points, bands at 118 k-points): 8 s on 16 vCPUs (AMD EPYC).", "r²SCAN single point with density of states (10 atoms, 108 k-points, 864-point k-mesh for the density of states): 16 s on 4 vCPUs (AMD EPYC).", "r²SCAN+SOC single point with density of states (10 atoms, 108 k-points, 864-point k-mesh for the density of states): 19 s on 16 vCPUs (AMD EPYC).", "Together these used 40 vCPU-minutes."]}}